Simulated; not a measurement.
{"formula": "MgTe", "space_group": "P6_3mc", "property": "electronic permittivity and Born charges", "method": {"name": "HSE06 perturbation theory, with the ions held, on the structure from r²SCAN+rVV10", "program": "dft", "known_error": "In our tests of HSE06 on 19 crystals without moments, the electronic permittivity was typically 2% from the measured one, and at worst 35% too low."}, "notes": ["The indices and the reflectance, at normal incidence, hold well below the gap and above the vibrations, and the polarisability is by Clausius and Mossotti's relation. A single permittivity is a mean over directions, and the single index and the reflectance follow from the mean electronic permittivity. The principal indices are listed lowest first, and the birefringence is their spread.", "Tensors have x along a and y in the plane of a and b, and a Born tensor is that of the atom at its site's listed position, with a row for each direction of the field.", "The structure's stability wasn't tested in HSE06.", "The values leave out spin–orbit coupling.", "The remaining notes are on the crystal's structure and ground state.", "The gap in r²SCAN+rVV10 is typically 20 to 30% too narrow, by our tests.", "With spin–orbit coupling a gap in r²SCAN+rVV10 is usually too narrow, so it needn't be nearer the real one than the gap without."], "structure": {"cell": {"a": 4.559, "c": 7.426}, "sites": [["Mg", "2b", "1/3", "2/3", 0], ["Te", "2b", "1/3", "2/3", 0.3762]], "relaxed_in": "r²SCAN+rVV10", "starting_structure": "a measured one from the Crystallography Open Database"}, "values": {"electronic_permittivity": 4.98, "refractive_index": 2.23, "principal_refractive_indices": [2.225, 2.225, 2.247], "birefringence": 0.022, "reflectance_below_the_gap": 0.145, "electronic_polarisability_Å3_per_formula_unit": 9.1, "electronic_permittivity_tensor": [[4.95, 0, 0], [0, 4.95, 0], [0, 0, 5.05]], "born_charges_e": [{"site": "Mg", "mean": 1.93, "tensor": [[1.9, 0, 0], [0, 1.9, 0], [0, 0, 1.98]]}, {"site": "Te", "mean": -1.93, "tensor": [[-1.9, 0, 0], [0, -1.9, 0], [0, 0, -1.98]]}]}, "ground_state": {"method": "r²SCAN+rVV10", "program": "dft", "energy_above_hull_meV_per_atom": 0, "magnetic_order": "none"}, "run_times": {"this_property": ["HSE06 single point (4 atoms, 32 k-points): 6 s on 16 vCPUs (AMD EPYC).", "HSE06 DFPT permittivity and Born charges with their ground state (4 atoms, 32 k-points, 600-point k-mesh for the field's response in a reduced basis, 18-point k-mesh for the exact exchange in that response): 3.3 min on 16 vCPUs (AMD EPYC).", "Together these used 54 vCPU-minutes."]}}